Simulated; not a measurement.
{"material": "amorphous Hf₀.₉Ga₀.₁O₁.₄₂N₀.₃₅ on 4H-SiC", "family": "amorphous insulators on GaN and silicon carbide", "design": {"channel": "4H-SiC", "host": "Hf", "guest": "Ga", "share": 0.1, "nitrogen": 0.2}, "what": "one periodic stack of amorphous Hf₀.₉Ga₀.₁O₁.₄₂N₀.₃₅ and 4H-SiC(0001), with two interfaces", "formula": "Ga4Hf35C120H24N16O64Si120", "method": "Quenched from the melt with the learned potential PET-MAD, and partly relaxed in r²SCAN with the channel's inner planes held. The barriers use this stack's line-up, HSE06 edges for the channel, and dielectric-dependent PBE0 edges for the vibrating glass. The channel is two mirrored halves, whose backs are capped with hydrogen and face each other across a gap.", "check_against_measurements": {"summary": "Barriers for holes were compared with 18 photoemission values from three groups, mostly of simple oxides on GaN. A change of insulator within one group's values was 0.63 eV off, against 1.03 eV for predicting no change, but among the metal oxides alone it was hardly better than predicting no change. Barriers for electrons failed the same check (1.6 eV off, no better than no change), and oxynitrides, the interface's own dipole and the other properties are unchecked.", "properties": {"barrier for holes": {"bar": "missed, with an error in a change of 0.63 eV, where 0.5 was allowed and predicting no change gives 1.03", "least_change_taken_as_resolved": "0.65 eV"}}, "failed": {"barrier for electrons": "an error in a change of 1.63 eV, against a bar of 0.50 and 1.60 for predicting no change"}}, "known_limit": "Against 12 measured cases on GaN and SiC, ten of this method's conduction edges were within about 0.8 eV, as often high as low. MgO's was about 3 eV too low, and that of an oxide of Al and Ti 1.5 eV too high. So a change in the barrier for electrons between insulators was no better than predicting none.", "caveats": ["By our own rule, a cell is partly crystallised if its cations' strongest Bragg peak is over half a perfect crystal's. Glassy ones have 0.15 to 0.4 of it, and some lie between.", "The hybrid's gaps of these glasses can miss those of real films by about 2 eV either way. Silica's is 9.9 eV against a measured 8.9 (Afanas'ev and Stesmans, 2000), and MgO's barriers on GaN are 2.3 eV for holes and 0.1 for electrons, against a measured 1.2 and 2.8 (Supardan and colleagues, 2019)."], "against_photoemission": "This very pair wasn't compared. In the check's HfO₂ on 4H-SiC, the insulator's conduction edge over the channel's valence edge is 0.23 eV above one group's measured value, and the barrier for holes is 0.57 eV above one group's measured value. Nitrogen moves the valence edge, and this design may miss by another amount.", "quench_ps": 14.1, "partly_crystallised": false, "strongest_bragg_peak_of_the_cations": 0.257, "barriers_ev": {"electrons": 0.804, "holes": 0.804}, "r2scan_gap_at_one_k_point_ev": 2.836, "largest_force_left_ev_angstrom": 0.34, "structure_from_learned_potential": {"lattice_angstrom": [[9.228, 5.328, 0.0], [-9.228, 5.328, 0.0], [0.0, 0.0, 46.344]], "sites_fractional": [["Si", 0.0007, 0.5039, 0.5897], ["Si", 0.1658, 0.8411, 0.5932], ["Si", 0.999, 0.0032, 0.5915], ["Si", 0.1645, 0.3302, 0.5916], ["Si", 0.3307, 0.6682, 0.5918], ["Si", 0.3376, 0.1692, 0.5907], ["Si", 0.4966, 0.4989, 0.5918], ["Si", 0.6663, 0.8329, 0.5915], ["Si", 0.5018, 0.0037, 0.5926], ["Si", 0.6693, 0.3401, 0.5911], ["Si", 0.8343, 0.6704, 0.5909], ["Si", 0.8341, 0.1719, 0.5912], ["C", 0.1672, 0.6724, 0.5783], ["C", 0.3346, 0.0017, 0.5781], ["C", 0.1677, 0.1665, 0.5778], ["C", 0.3309, 0.5004, 0.5789], ["C", 0.4994, 0.8342, 0.5784], ["C", 0.5018, 0.3367, 0.5775], ["C", 0.6649, 0.6656, 0.5782], ["C", 0.8323, 0.0028, 0.5783], ["C", 0.6674, 0.1712, 0.5784], ["C", 0.8346, 0.5043, 0.5771], ["C", 0.9992, 0.837, 0.5781], ["C", 0.0015, 0.3358, 0.5775], ["Si", 0.1672, 0.6683, 0.5372], ["Si", 0.3333, 0.9998, 0.5373], ["Si", 0.1667, 0.1663, 0.537], ["Si", 0.3328, 0.5001, 0.5374], ["Si", 0.4996, 0.8334, 0.5374], ["Si", 0.5004, 0.3339, 0.5369], ["Si", 0.6661, 0.6662, 0.5372], ["Si", 0.833, 0.0004, 0.5372], ["Si", 0.6665, 0.1673, 0.5373], ["Si", 0.8333, 0.5007, 0.5366], ["Si", 0.0002, 0.8341, 0.5372], ["Si", 0.0004, 0.3336, 0.5368], ["C", 0.1667, 0.5, 0.5235], ["C", 0.3333, 0.8333, 0.5235], ["C", 0.1667, 1.0, 0.5235], ["C", 0.3333, 0.3333, 0.5235], ["C", 0.5, 0.6667, 0.5235], ["C", 0.5, 0.1667, 0.5235], ["C", 0.6667, 0.5, 0.5235], ["C", 0.8333, 0.8333, 0.5235], ["C", 0.6667, 1.0, 0.5235], ["C", 0.8333, 0.3333, 0.5235], ["C", 0.0, 0.6667, 0.5235], ["C", 0.0, 0.1667, 0.5235], ["Si", 0.1667, 0.5, 0.4827], ["Si", 0.3333, 0.8333, 0.4827], ["Si", 0.1667, 1.0, 0.4827], ["Si", 0.3333, 0.3333, 0.4827], ["Si", 0.5, 0.6667, 0.4827], ["Si", 0.5, 0.1667, 0.4827], ["Si", 0.6667, 0.5, 0.4827], ["Si", 0.8333, 0.8333, 0.4827], ["Si", 0.6667, 1.0, 0.4827], ["Si", 0.8333, 0.3333, 0.4827], ["Si", 0.0, 0.6667, 0.4827], ["Si", 0.0, 0.1667, 0.4827], ["C", 0.1667, 0.6667, 0.4691], ["C", 0.3333, 0.0, 0.4691], ["C", 0.1667, 0.1667, 0.4691], ["C", 0.3333, 0.5, 0.4691], ["C", 0.5, 0.8333, 0.4691], ["C", 0.5, 0.3333, 0.4691], ["C", 0.6667, 0.6667, 0.4691], ["C", 0.8333, 0.0, 0.4691], ["C", 0.6667, 0.1667, 0.4691], ["C", 0.8333, 0.5, 0.4691], ["C", 0.0, 0.8333, 0.4691], ["C", 0.0, 0.3333, 0.4691], ["Si", 0.1667, 0.6667, 0.4283], ["Si", 0.3333, 0.0, 0.4283], ["Si", 0.1667, 0.1667, 0.4283], ["Si", 0.3333, 0.5, 0.4283], ["Si", 0.5, 0.8333, 0.4283], ["Si", 0.5, 0.3333, 0.4283], ["Si", 0.6667, 0.6667, 0.4283], ["Si", 0.8333, 0.0, 0.4283], ["Si", 0.6667, 0.1667, 0.4283], ["Si", 0.8333, 0.5, 0.4283], ["Si", 0.0, 0.8333, 0.4283], ["Si", 0.0, 0.3333, 0.4283], ["C", 1.0, 0.5, 0.4149], ["C", 0.1667, 0.8333, 0.4149], ["C", 0.0, 0.0, 0.4149], ["C", 0.1667, 0.3333, 0.4149], ["C", 0.3333, 0.6667, 0.4149], ["C", 0.3333, 0.1667, 0.4149], ["C", 0.5, 0.5, 0.4149], ["C", 0.6667, 0.8333, 0.4149], ["C", 0.5, 1.0, 0.4149], ["C", 0.6667, 0.3333, 0.4149], ["C", 0.8333, 0.6667, 0.4149], ["C", 0.8333, 0.1667, 0.4149], ["Si", 1.0, 0.5, 0.374], ["Si", 0.1667, 0.8333, 0.374], ["Si", 0.0, 0.0, 0.374], ["Si", 0.1667, 0.3333, 0.374], ["Si", 0.3333, 0.6667, 0.374], ["Si", 0.3333, 0.1667, 0.374], ["Si", 0.5, 0.5, 0.374], ["Si", 0.6667, 0.8333, 0.374], ["Si", 0.5, 1.0, 0.374], ["Si", 0.6667, 0.3333, 0.374], ["Si", 0.8333, 0.6667, 0.374], ["Si", 0.8333, 0.1667, 0.374], ["C", 0.1667, 0.6667, 0.3604], ["C", 0.3333, 0.0, 0.3604], ["C", 0.1667, 0.1667, 0.3604], ["C", 0.3333, 0.5, 0.3604], ["C", 0.5, 0.8333, 0.3604], ["C", 0.5, 0.3333, 0.3604], ["C", 0.6667, 0.6667, 0.3604], ["C", 0.8333, 0.0, 0.3604], ["C", 0.6667, 0.1667, 0.3604], ["C", 0.8333, 0.5, 0.3604], ["C", 0.0, 0.8333, 0.3604], ["C", 0.0, 0.3333, 0.3604], ["H", 0.1667, 0.6667, 0.3373], ["H", 0.3333, 0.0, 0.3373], ["H", 0.1667, 0.1667, 0.3373], ["H", 0.3333, 0.5, 0.3373], ["H", 0.5, 0.8333, 0.3373], ["H", 0.5, 0.3333, 0.3373], ["H", 0.6667, 0.6667, 0.3373], ["H", 0.8333, 0.0, 0.3373], ["H", 0.6667, 0.1667, 0.3373], ["H", 0.8333, 0.5, 0.3373], ["H", 0.0, 0.8333, 0.3373], ["H", 0.0, 0.3333, 0.3373], ["Si", 0.9964, 0.4983, 0.9992], ["Si", 0.1617, 0.8302, 0.9997], ["Si", 0.0023, 0.0015, 0.9998], ["Si", 0.1649, 0.3315, 1.0], ["Si", 0.332, 0.6683, 0.9988], ["Si", 0.3338, 0.1658, 0.0002], ["Si", 0.495, 0.4946, 0.0004], ["Si", 0.6628, 0.8302, 0.0005], ["Si", 0.5004, 0.9974, 0.9995], ["Si", 0.664, 0.3296, 0.0003], ["Si", 0.825, 0.6626, 0.9993], ["Si", 0.8333, 0.1659, 0.0005], ["C", 0.1633, 0.6648, 0.0132], ["C", 0.3318, 0.9969, 0.0123], ["C", 0.167, 0.1666, 0.0138], ["C", 0.3297, 0.4989, 0.0129], ["C", 0.4987, 0.8326, 0.0138], ["C", 0.499, 0.3304, 0.0139], ["C", 0.6624, 0.6639, 0.0138], ["C", 0.833, 0.9983, 0.0127], ["C", 0.6655, 0.1643, 0.0136], ["C", 0.8302, 0.4986, 0.013], ["C", 0.9952, 0.8309, 0.0128], ["C", 0.9992, 0.3329, 0.0133], ["Si", 0.166, 0.6663, 0.054], ["Si", 0.3331, 0.9992, 0.0539], ["Si", 0.1668, 0.1669, 0.0544], ["Si", 0.3325, 0.4999, 0.054], ["Si", 0.4996, 0.8332, 0.0543], ["Si", 0.5, 0.3329, 0.0545], ["Si", 0.6661, 0.6662, 0.0544], ["Si", 0.8333, 0.9996, 0.0541], ["Si", 0.6663, 0.1661, 0.0544], ["Si", 0.833, 0.5001, 0.0541], ["Si", 0.9989, 0.8326, 0.054], ["Si", 0.0002, 0.3337, 0.0542], ["C", 0.1667, 0.5, 0.0678], ["C", 0.3333, 0.8333, 0.0678], ["C", 0.1667, 1.0, 0.0678], ["C", 0.3333, 0.3333, 0.0678], ["C", 0.5, 0.6667, 0.0678], ["C", 0.5, 0.1667, 0.0678], ["C", 0.6667, 0.5, 0.0678], ["C", 0.8333, 0.8333, 0.0678], ["C", 0.6667, 1.0, 0.0678], ["C", 0.8333, 0.3333, 0.0678], ["C", 0.0, 0.6667, 0.0678], ["C", 0.0, 0.1667, 0.0678], ["Si", 0.1667, 0.5, 0.1087], ["Si", 0.3333, 0.8333, 0.1087], ["Si", 0.1667, 1.0, 0.1087], ["Si", 0.3333, 0.3333, 0.1087], ["Si", 0.5, 0.6667, 0.1087], ["Si", 0.5, 0.1667, 0.1087], ["Si", 0.6667, 0.5, 0.1087], ["Si", 0.8333, 0.8333, 0.1087], ["Si", 0.6667, 1.0, 0.1087], ["Si", 0.8333, 0.3333, 0.1087], ["Si", 0.0, 0.6667, 0.1087], ["Si", 0.0, 0.1667, 0.1087], ["C", 0.1667, 0.6667, 0.1223], ["C", 0.3333, 0.0, 0.1223], ["C", 0.1667, 0.1667, 0.1223], ["C", 0.3333, 0.5, 0.1223], ["C", 0.5, 0.8333, 0.1223], ["C", 0.5, 0.3333, 0.1223], ["C", 0.6667, 0.6667, 0.1223], ["C", 0.8333, 0.0, 0.1223], ["C", 0.6667, 0.1667, 0.1223], ["C", 0.8333, 0.5, 0.1223], ["C", 0.0, 0.8333, 0.1223], ["C", 0.0, 0.3333, 0.1223], ["Si", 0.1667, 0.6667, 0.163], ["Si", 0.3333, 0.0, 0.163], ["Si", 0.1667, 0.1667, 0.163], ["Si", 0.3333, 0.5, 0.163], ["Si", 0.5, 0.8333, 0.163], ["Si", 0.5, 0.3333, 0.163], ["Si", 0.6667, 0.6667, 0.163], ["Si", 0.8333, 0.0, 0.163], ["Si", 0.6667, 0.1667, 0.163], ["Si", 0.8333, 0.5, 0.163], ["Si", 0.0, 0.8333, 0.163], ["Si", 0.0, 0.3333, 0.163], ["C", 1.0, 0.5, 0.1765], ["C", 0.1667, 0.8333, 0.1765], ["C", 0.0, 0.0, 0.1765], ["C", 0.1667, 0.3333, 0.1765], ["C", 0.3333, 0.6667, 0.1765], ["C", 0.3333, 0.1667, 0.1765], ["C", 0.5, 0.5, 0.1765], ["C", 0.6667, 0.8333, 0.1765], ["C", 0.5, 1.0, 0.1765], ["C", 0.6667, 0.3333, 0.1765], ["C", 0.8333, 0.6667, 0.1765], ["C", 0.8333, 0.1667, 0.1765], ["Si", 1.0, 0.5, 0.2173], ["Si", 0.1667, 0.8333, 0.2173], ["Si", 0.0, 0.0, 0.2173], ["Si", 0.1667, 0.3333, 0.2173], ["Si", 0.3333, 0.6667, 0.2173], ["Si", 0.3333, 0.1667, 0.2173], ["Si", 0.5, 0.5, 0.2173], ["Si", 0.6667, 0.8333, 0.2173], ["Si", 0.5, 1.0, 0.2173], ["Si", 0.6667, 0.3333, 0.2173], ["Si", 0.8333, 0.6667, 0.2173], ["Si", 0.8333, 0.1667, 0.2173], ["C", 0.1667, 0.6667, 0.2309], ["C", 0.3333, 0.0, 0.2309], ["C", 0.1667, 0.1667, 0.2309], ["C", 0.3333, 0.5, 0.2309], ["C", 0.5, 0.8333, 0.2309], ["C", 0.5, 0.3333, 0.2309], ["C", 0.6667, 0.6667, 0.2309], ["C", 0.8333, 0.0, 0.2309], ["C", 0.6667, 0.1667, 0.2309], ["C", 0.8333, 0.5, 0.2309], ["C", 0.0, 0.8333, 0.2309], ["C", 0.0, 0.3333, 0.2309], ["H", 0.1667, 0.6667, 0.254], ["H", 0.3333, 0.0, 0.254], ["H", 0.1667, 0.1667, 0.254], ["H", 0.3333, 0.5, 0.254], ["H", 0.5, 0.8333, 0.254], ["H", 0.5, 0.3333, 0.254], ["H", 0.6667, 0.6667, 0.254], ["H", 0.8333, 0.0, 0.254], ["H", 0.6667, 0.1667, 0.254], ["H", 0.8333, 0.5, 0.254], ["H", 0.0, 0.8333, 0.254], ["H", 0.0, 0.3333, 0.254], ["O", 0.8469, 0.1915, 0.6266], ["N", 0.7373, 0.4193, 0.6819], ["O", 0.2005, 0.0607, 0.7943], ["Hf", 0.8842, 0.3614, 0.8295], ["O", 0.1593, 0.0919, 0.7407], ["Hf", 0.2053, 0.1823, 0.9368], ["N", 0.8075, 0.6564, 0.961], ["O", 0.7071, 0.6467, 0.7934], ["Hf", 0.8096, 0.1206, 0.8872], ["O", 0.207, 0.043, 0.859], ["O", 0.8922, 0.0514, 0.8569], ["N", 0.7477, 0.2124, 0.8565], ["Hf", 0.2439, 0.6122, 0.8752], ["O", 0.6509, 0.0044, 0.9148], ["Hf", 0.2982, 0.2977, 0.6579], ["O", 0.6833, 0.5225, 0.7309], ["Hf", 0.6359, 0.2905, 0.8793], ["O", 0.4665, 0.1083, 0.8891], ["Hf", 0.1661, 0.6681, 0.9386], ["O", 0.3147, 0.4545, 0.7736], ["Hf", 0.5119, 0.8422, 0.6503], ["O", 0.2839, 0.6318, 0.724], ["N", 0.0224, 0.5046, 0.6802], ["O", 0.803, 0.098, 0.7389], ["O", 0.3204, 0.3239, 0.9075], ["N", 0.3352, 0.6876, 0.9626], ["O", 0.4217, 0.0351, 0.814], ["Hf", 0.8841, 0.2954, 0.7591], ["O", 0.0638, 0.2879, 0.7421], ["O", 0.6522, 0.8179, 0.9648], ["N", 0.8001, 0.2967, 0.9145], ["N", 0.14, 0.2988, 0.6837], ["O", 0.0336, 0.7714, 0.8022], ["O", 0.3239, 0.6704, 0.6282], ["Hf", 0.976, 0.0774, 0.7253], ["Hf", 0.0096, 0.9918, 0.8776], ["Hf", 0.8111, 0.4866, 0.9348], ["O", 0.5672, 0.7439, 0.7512], ["O", 0.4926, 0.4867, 0.9657], ["O", 0.8313, 0.6751, 0.6269], ["Hf", 0.9684, 0.1506, 0.6588], ["O", 0.0212, 0.0107, 0.9641], ["Hf", 0.9013, 0.5896, 0.7074], ["O", 0.7855, 0.6864, 0.6804], ["O", 0.9191, 0.7971, 0.8577], ["O", 0.5088, 0.1271, 0.6899], ["Hf", 0.5374, 0.1606, 0.7748], ["Hf", 0.1235, 0.4463, 0.7108], ["O", 0.6683, 0.3198, 0.9645], ["Hf", 0.6367, 0.0597, 0.7114], ["O", 0.0232, 0.373, 0.7952], ["Hf", 0.2907, 0.2556, 0.7709], ["O", 0.5079, 0.9762, 0.7488], ["N", 0.1558, 0.8508, 0.6305], ["Hf", 0.2321, 0.4677, 0.8115], ["Ga", 0.2879, 0.9468, 0.8853], ["O", 0.4727, 0.2894, 0.795], ["N", 0.5364, 0.6635, 0.9126], ["Hf", 0.502, 0.8142, 0.9334], ["Hf", 0.845, 0.3553, 0.6557], ["O", 0.3745, 0.5486, 0.8565], ["Hf", 0.5642, 0.3257, 0.7119], ["Hf", 0.3902, 0.7545, 0.7563], ["O", 0.9642, 0.4707, 0.7353], ["Hf", 0.9615, 0.8495, 0.6593], ["Hf", 0.0073, 0.336, 0.9352], ["Hf", 0.8496, 0.6775, 0.8225], ["N", 0.5048, 0.0051, 0.6295], ["O", 0.6021, 0.8935, 0.6883], ["O", 0.5046, 0.3482, 0.8564], ["O", 0.3335, 0.1714, 0.965], ["N", 0.9808, 0.6664, 0.9129], ["O", 0.2368, 0.1039, 0.6739], ["O", 0.9993, 0.5076, 0.6252], ["N", 0.194, 0.7731, 0.8583], ["O", 0.1526, 0.3142, 0.9635], ["O", 0.5187, 0.0019, 0.9634], ["Ga", 0.6283, 0.6422, 0.9458], ["O", 0.3331, 0.8298, 0.6727], ["O", 0.0086, 0.1747, 0.9094], ["O", 0.0966, 0.4717, 0.8461], ["O", 0.8956, 0.9172, 0.7564], ["O", 0.9887, 0.0067, 0.6273], ["O", 0.158, 0.3079, 0.6268], ["O", 0.8224, 0.1919, 0.6818], ["O", 0.6497, 0.4588, 0.9059], ["O", 0.3302, 0.8031, 0.9079], ["O", 0.1431, 0.8226, 0.9639], ["O", 0.6814, 0.2531, 0.7386], ["Hf", 0.7279, 0.7053, 0.7531], ["O", 0.6872, 0.3657, 0.6268], ["Hf", 0.35, 0.0196, 0.6565], ["Hf", 0.151, 0.679, 0.6538], ["N", 0.9306, 0.9867, 0.6853], ["O", 0.4282, 0.2226, 0.745], ["O", 0.2452, 0.2914, 0.8194], ["O", 0.1618, 0.9956, 0.9131], ["O", 0.4874, 0.484, 0.6276], ["Hf", 0.0905, 0.902, 0.7629], ["Ga", 0.6743, 0.1551, 0.9441], ["Ga", 0.9893, 0.6685, 0.8725], ["O", 0.8715, 0.8797, 0.9093], ["O", 0.4801, 0.4091, 0.6817], ["O", 0.3525, 0.1778, 0.626], ["O", 0.9443, 0.7241, 0.7412], ["N", 0.1424, 0.5037, 0.9102], ["N", 0.8486, 0.5177, 0.8463], ["Hf", 0.4731, 0.4838, 0.8873], ["O", 0.7416, 0.2681, 0.7932], ["N", 0.9906, 0.494, 0.9617], ["Hf", 0.2487, 0.8352, 0.8126], ["O", 0.3158, 0.6934, 0.801], ["Hf", 0.9759, 0.8329, 0.9373], ["Hf", 0.6631, 0.5212, 0.6545], ["Hf", 0.3497, 0.187, 0.8308], ["O", 0.6608, 0.8242, 0.6267], ["O", 0.246, 0.8451, 0.7673], ["O", 0.0564, 0.7631, 0.6834], ["O", 0.8365, 0.1727, 0.9648]]}, "structure_after_r2scan": {"lattice_angstrom": [[9.228, 5.328, 0.0], [-9.228, 5.328, 0.0], [0.0, 0.0, 46.344]], "sites_fractional": [["Si", 0.0003, 0.5005, 0.59], ["Si", 0.1657, 0.8373, 0.594], ["Si", 0.9987, 0.9988, 0.5914], ["Si", 0.1658, 0.3273, 0.5916], ["Si", 0.3316, 0.6645, 0.5918], ["Si", 0.3345, 0.1645, 0.5912], ["Si", 0.4982, 0.4964, 0.5916], ["Si", 0.6671, 0.8307, 0.5911], ["Si", 0.5032, 0.0012, 0.593], ["Si", 0.6703, 0.3361, 0.5909], ["Si", 0.8335, 0.6669, 0.5904], ["Si", 0.836, 0.1681, 0.5911], ["C", 0.1675, 0.6694, 0.5788], ["C", 0.3346, 0.9988, 0.5786], ["C", 0.1669, 0.1631, 0.5776], ["C", 0.3322, 0.498, 0.5788], ["C", 0.4997, 0.8319, 0.5785], ["C", 0.5008, 0.3322, 0.578], ["C", 0.665, 0.6636, 0.5778], ["C", 0.833, 0.9998, 0.5781], ["C", 0.6687, 0.1679, 0.5784], ["C", 0.8347, 0.5015, 0.577], ["C", 0.9998, 0.8336, 0.5782], ["C", 0.0023, 0.3337, 0.5777], ["Si", 0.1671, 0.6679, 0.5375], ["Si", 0.3333, 0.9993, 0.5376], ["Si", 0.1665, 0.1656, 0.537], ["Si", 0.3331, 0.4997, 0.5374], ["Si", 0.4996, 0.8331, 0.5374], ["Si", 0.5002, 0.333, 0.5371], ["Si", 0.666, 0.6658, 0.537], ["Si", 0.8332, 1.0, 0.5372], ["Si", 0.6667, 0.1667, 0.5373], ["Si", 0.8334, 0.5003, 0.5366], ["Si", 0.0005, 0.8336, 0.5372], ["Si", 0.0006, 0.3333, 0.537], ["C", 0.1667, 0.5, 0.5235], ["C", 0.3333, 0.8333, 0.5235], ["C", 0.1667, 1.0, 0.5235], ["C", 0.3333, 0.3333, 0.5235], ["C", 0.5, 0.6667, 0.5235], ["C", 0.5, 0.1667, 0.5235], ["C", 0.6667, 0.5, 0.5235], ["C", 0.8333, 0.8333, 0.5235], ["C", 0.6667, 1.0, 0.5235], ["C", 0.8333, 0.3333, 0.5235], ["C", 0.0, 0.6667, 0.5235], ["C", 0.0, 0.1667, 0.5235], ["Si", 0.1667, 0.5, 0.4827], ["Si", 0.3333, 0.8333, 0.4827], ["Si", 0.1667, 1.0, 0.4827], ["Si", 0.3333, 0.3333, 0.4827], ["Si", 0.5, 0.6667, 0.4827], ["Si", 0.5, 0.1667, 0.4827], ["Si", 0.6667, 0.5, 0.4827], ["Si", 0.8333, 0.8333, 0.4827], ["Si", 0.6667, 1.0, 0.4827], ["Si", 0.8333, 0.3333, 0.4827], ["Si", 0.0, 0.6667, 0.4827], ["Si", 0.0, 0.1667, 0.4827], ["C", 0.1667, 0.6667, 0.4691], ["C", 0.3333, 0.0, 0.4691], ["C", 0.1667, 0.1667, 0.4691], ["C", 0.3333, 0.5, 0.4691], ["C", 0.5, 0.8333, 0.4691], ["C", 0.5, 0.3333, 0.4691], ["C", 0.6667, 0.6667, 0.4691], ["C", 0.8333, 0.0, 0.4691], ["C", 0.6667, 0.1667, 0.4691], ["C", 0.8333, 0.5, 0.4691], ["C", 0.0, 0.8333, 0.4691], ["C", 0.0, 0.3333, 0.4691], ["Si", 0.1667, 0.6667, 0.4283], ["Si", 0.3333, 0.0, 0.4283], ["Si", 0.1667, 0.1667, 0.4283], ["Si", 0.3333, 0.5, 0.4283], ["Si", 0.5, 0.8333, 0.4283], ["Si", 0.5, 0.3333, 0.4283], ["Si", 0.6667, 0.6667, 0.4283], ["Si", 0.8333, 0.0, 0.4283], ["Si", 0.6667, 0.1667, 0.4283], ["Si", 0.8333, 0.5, 0.4283], ["Si", 0.0, 0.8333, 0.4283], ["Si", 0.0, 0.3333, 0.4283], ["C", 1.0, 0.5, 0.4149], ["C", 0.1667, 0.8333, 0.4149], ["C", 0.0, 0.0, 0.4149], ["C", 0.1667, 0.3333, 0.4149], ["C", 0.3333, 0.6667, 0.4149], ["C", 0.3333, 0.1667, 0.4149], ["C", 0.5, 0.5, 0.4149], ["C", 0.6667, 0.8333, 0.4149], ["C", 0.5, 1.0, 0.4149], ["C", 0.6667, 0.3333, 0.4149], ["C", 0.8333, 0.6667, 0.4149], ["C", 0.8333, 0.1667, 0.4149], ["Si", 1.0, 0.5, 0.374], ["Si", 0.1667, 0.8333, 0.374], ["Si", 0.0, 0.0, 0.374], ["Si", 0.1667, 0.3333, 0.374], ["Si", 0.3333, 0.6667, 0.374], ["Si", 0.3333, 0.1667, 0.374], ["Si", 0.5, 0.5, 0.374], ["Si", 0.6667, 0.8333, 0.374], ["Si", 0.5, 1.0, 0.374], ["Si", 0.6667, 0.3333, 0.374], ["Si", 0.8333, 0.6667, 0.374], ["Si", 0.8333, 0.1667, 0.374], ["C", 0.1667, 0.6667, 0.3604], ["C", 0.3333, 0.0, 0.3604], ["C", 0.1667, 0.1667, 0.3604], ["C", 0.3333, 0.5, 0.3604], ["C", 0.5, 0.8333, 0.3604], ["C", 0.5, 0.3333, 0.3604], ["C", 0.6667, 0.6667, 0.3604], ["C", 0.8333, 0.0, 0.3604], ["C", 0.6667, 0.1667, 0.3604], ["C", 0.8333, 0.5, 0.3604], ["C", 0.0, 0.8333, 0.3604], ["C", 0.0, 0.3333, 0.3604], ["H", 0.1667, 0.6667, 0.3373], ["H", 0.3333, 0.0, 0.3373], ["H", 0.1667, 0.1667, 0.3373], ["H", 0.3333, 0.5, 0.3373], ["H", 0.5, 0.8333, 0.3373], ["H", 0.5, 0.3333, 0.3373], ["H", 0.6667, 0.6667, 0.3373], ["H", 0.8333, 0.0, 0.3373], ["H", 0.6667, 0.1667, 0.3373], ["H", 0.8333, 0.5, 0.3373], ["H", 0.0, 0.8333, 0.3373], ["H", 0.0, 0.3333, 0.3373], ["Si", 0.998, 0.5014, 0.9992], ["Si", 0.1608, 0.8323, 0.9993], ["Si", 0.001, 0.0026, 0.9999], ["Si", 0.1653, 0.3325, 0.9998], ["Si", 0.3322, 0.67, 0.9985], ["Si", 0.3322, 0.1663, 0.9996], ["Si", 0.4941, 0.4945, 0.0006], ["Si", 0.6622, 0.8299, 0.0006], ["Si", 0.5009, 0.9989, 0.9994], ["Si", 0.664, 0.3308, 0.0003], ["Si", 0.8248, 0.6642, 0.9991], ["Si", 0.8336, 0.1675, 0.001], ["C", 0.1642, 0.6676, 0.013], ["C", 0.3316, 0.998, 0.012], ["C", 0.1663, 0.1673, 0.0137], ["C", 0.3299, 0.5002, 0.0129], ["C", 0.4989, 0.8336, 0.0137], ["C", 0.4981, 0.3304, 0.0138], ["C", 0.6619, 0.664, 0.0138], ["C", 0.8318, 0.9987, 0.0128], ["C", 0.6654, 0.1655, 0.0137], ["C", 0.8305, 0.5001, 0.0128], ["C", 0.9948, 0.8321, 0.0128], ["C", 0.9999, 0.3347, 0.0134], ["Si", 0.1663, 0.6668, 0.0539], ["Si", 0.3331, 0.9993, 0.0537], ["Si", 0.1667, 0.167, 0.0543], ["Si", 0.3324, 0.5001, 0.0539], ["Si", 0.4996, 0.8333, 0.0542], ["Si", 0.4996, 0.3325, 0.0543], ["Si", 0.666, 0.666, 0.0544], ["Si", 0.833, 0.9995, 0.0541], ["Si", 0.6662, 0.1662, 0.0544], ["Si", 0.833, 0.5003, 0.054], ["Si", 0.9987, 0.8326, 0.054], ["Si", 0.0004, 0.3341, 0.0542], ["C", 0.1667, 0.5, 0.0678], ["C", 0.3333, 0.8333, 0.0678], ["C", 0.1667, 1.0, 0.0678], ["C", 0.3333, 0.3333, 0.0678], ["C", 0.5, 0.6667, 0.0678], ["C", 0.5, 0.1667, 0.0678], ["C", 0.6667, 0.5, 0.0678], ["C", 0.8333, 0.8333, 0.0678], ["C", 0.6667, 1.0, 0.0678], ["C", 0.8333, 0.3333, 0.0678], ["C", 0.0, 0.6667, 0.0678], ["C", 0.0, 0.1667, 0.0678], ["Si", 0.1667, 0.5, 0.1087], ["Si", 0.3333, 0.8333, 0.1087], ["Si", 0.1667, 1.0, 0.1087], ["Si", 0.3333, 0.3333, 0.1087], ["Si", 0.5, 0.6667, 0.1087], ["Si", 0.5, 0.1667, 0.1087], ["Si", 0.6667, 0.5, 0.1087], ["Si", 0.8333, 0.8333, 0.1087], ["Si", 0.6667, 1.0, 0.1087], ["Si", 0.8333, 0.3333, 0.1087], ["Si", 0.0, 0.6667, 0.1087], ["Si", 0.0, 0.1667, 0.1087], ["C", 0.1667, 0.6667, 0.1223], ["C", 0.3333, 0.0, 0.1223], ["C", 0.1667, 0.1667, 0.1223], ["C", 0.3333, 0.5, 0.1223], ["C", 0.5, 0.8333, 0.1223], ["C", 0.5, 0.3333, 0.1223], ["C", 0.6667, 0.6667, 0.1223], ["C", 0.8333, 0.0, 0.1223], ["C", 0.6667, 0.1667, 0.1223], ["C", 0.8333, 0.5, 0.1223], ["C", 0.0, 0.8333, 0.1223], ["C", 0.0, 0.3333, 0.1223], ["Si", 0.1667, 0.6667, 0.163], ["Si", 0.3333, 0.0, 0.163], ["Si", 0.1667, 0.1667, 0.163], ["Si", 0.3333, 0.5, 0.163], ["Si", 0.5, 0.8333, 0.163], ["Si", 0.5, 0.3333, 0.163], ["Si", 0.6667, 0.6667, 0.163], ["Si", 0.8333, 0.0, 0.163], ["Si", 0.6667, 0.1667, 0.163], ["Si", 0.8333, 0.5, 0.163], ["Si", 0.0, 0.8333, 0.163], ["Si", 0.0, 0.3333, 0.163], ["C", 1.0, 0.5, 0.1765], ["C", 0.1667, 0.8333, 0.1765], ["C", 0.0, 0.0, 0.1765], ["C", 0.1667, 0.3333, 0.1765], ["C", 0.3333, 0.6667, 0.1765], ["C", 0.3333, 0.1667, 0.1765], ["C", 0.5, 0.5, 0.1765], ["C", 0.6667, 0.8333, 0.1765], ["C", 0.5, 1.0, 0.1765], ["C", 0.6667, 0.3333, 0.1765], ["C", 0.8333, 0.6667, 0.1765], ["C", 0.8333, 0.1667, 0.1765], ["Si", 1.0, 0.5, 0.2173], ["Si", 0.1667, 0.8333, 0.2173], ["Si", 0.0, 0.0, 0.2173], ["Si", 0.1667, 0.3333, 0.2173], ["Si", 0.3333, 0.6667, 0.2173], ["Si", 0.3333, 0.1667, 0.2173], ["Si", 0.5, 0.5, 0.2173], ["Si", 0.6667, 0.8333, 0.2173], ["Si", 0.5, 1.0, 0.2173], ["Si", 0.6667, 0.3333, 0.2173], ["Si", 0.8333, 0.6667, 0.2173], ["Si", 0.8333, 0.1667, 0.2173], ["C", 0.1667, 0.6667, 0.2309], ["C", 0.3333, 0.0, 0.2309], ["C", 0.1667, 0.1667, 0.2309], ["C", 0.3333, 0.5, 0.2309], ["C", 0.5, 0.8333, 0.2309], ["C", 0.5, 0.3333, 0.2309], ["C", 0.6667, 0.6667, 0.2309], ["C", 0.8333, 0.0, 0.2309], ["C", 0.6667, 0.1667, 0.2309], ["C", 0.8333, 0.5, 0.2309], ["C", 0.0, 0.8333, 0.2309], ["C", 0.0, 0.3333, 0.2309], ["H", 0.1667, 0.6667, 0.254], ["H", 0.3333, 0.0, 0.254], ["H", 0.1667, 0.1667, 0.254], ["H", 0.3333, 0.5, 0.254], ["H", 0.5, 0.8333, 0.254], ["H", 0.5, 0.3333, 0.254], ["H", 0.6667, 0.6667, 0.254], ["H", 0.8333, 0.0, 0.254], ["H", 0.6667, 0.1667, 0.254], ["H", 0.8333, 0.5, 0.254], ["H", 0.0, 0.8333, 0.254], ["H", 0.0, 0.3333, 0.254], ["O", 0.8512, 0.1808, 0.6266], ["N", 0.7299, 0.3927, 0.681], ["O", 0.2218, 0.0023, 0.7964], ["Hf", 0.9134, 0.3069, 0.8313], ["O", 0.1676, 0.0576, 0.7445], ["Hf", 0.2083, 0.1909, 0.9347], ["N", 0.8073, 0.6599, 0.9605], ["O", 0.7163, 0.5973, 0.794], ["Hf", 0.8421, 0.0753, 0.891], ["O", 0.2221, 0.9876, 0.8568], ["O", 0.9589, 0.0573, 0.8574], ["N", 0.7799, 0.1722, 0.8605], ["Hf", 0.2628, 0.576, 0.8743], ["O", 0.6633, 0.0029, 0.9167], ["Hf", 0.3222, 0.3091, 0.6571], ["O", 0.68, 0.483, 0.7303], ["Hf", 0.6862, 0.2845, 0.8773], ["O", 0.4865, 0.0959, 0.8727], ["Hf", 0.1711, 0.68, 0.9379], ["O", 0.3317, 0.403, 0.7741], ["Hf", 0.5136, 0.8332, 0.6504], ["O", 0.2988, 0.6007, 0.7223], ["N", 0.0232, 0.4857, 0.6801], ["O", 0.8177, 0.0667, 0.7407], ["O", 0.3391, 0.3214, 0.9048], ["N", 0.3355, 0.6914, 0.9621], ["O", 0.4469, 0.9909, 0.8134], ["Hf", 0.9052, 0.2696, 0.7595], ["O", 0.0752, 0.2618, 0.7398], ["O", 0.6513, 0.8138, 0.9648], ["N", 0.8046, 0.2982, 0.9162], ["N", 0.1564, 0.2901, 0.6815], ["O", 0.0358, 0.7212, 0.8026], ["O", 0.3272, 0.6645, 0.6282], ["Hf", 0.9889, 0.048, 0.727], ["Hf", 0.0256, 0.9382, 0.873], ["Hf", 0.8136, 0.4915, 0.9356], ["O", 0.5752, 0.7063, 0.7531], ["O", 0.4901, 0.4846, 0.9658], ["O", 0.8283, 0.6679, 0.6263], ["Hf", 0.9817, 0.1407, 0.6584], ["O", 0.0143, 0.0096, 0.9643], ["Hf", 0.8982, 0.5561, 0.7076], ["O", 0.7915, 0.6697, 0.6815], ["O", 0.9083, 0.7422, 0.8551], ["O", 0.5318, 0.1024, 0.6903], ["Hf", 0.5645, 0.128, 0.7739], ["Hf", 0.1297, 0.4229, 0.7095], ["O", 0.6712, 0.3237, 0.9646], ["Hf", 0.6577, 0.0407, 0.7117], ["O", 0.0494, 0.3297, 0.7958], ["Hf", 0.3116, 0.208, 0.7747], ["O", 0.5204, 0.9436, 0.7486], ["N", 0.1576, 0.8441, 0.6318], ["Hf", 0.2622, 0.4305, 0.8119], ["Ga", 0.3291, 0.9117, 0.8762], ["O", 0.4981, 0.2461, 0.7971], ["N", 0.5326, 0.6536, 0.911], ["Hf", 0.5075, 0.8122, 0.9334], ["Hf", 0.8465, 0.3375, 0.6554], ["O", 0.4021, 0.5263, 0.8529], ["Hf", 0.5404, 0.2881, 0.7077], ["Hf", 0.401, 0.7232, 0.7551], ["O", 0.974, 0.4439, 0.7354], ["Hf", 0.9604, 0.8278, 0.6587], ["Hf", 0.0075, 0.3442, 0.9362], ["Hf", 0.8533, 0.6107, 0.8227], ["N", 0.5077, 0.0008, 0.63], ["O", 0.6071, 0.8701, 0.6881], ["O", 0.5463, 0.3472, 0.8548], ["O", 0.327, 0.1695, 0.9645], ["N", 0.9861, 0.6786, 0.9121], ["O", 0.3311, 0.1564, 0.682], ["O", 0.9972, 0.5022, 0.6255], ["N", 0.2131, 0.7258, 0.8556], ["O", 0.1552, 0.3195, 0.9637], ["O", 0.5218, 0.0034, 0.9635], ["Ga", 0.6236, 0.6357, 0.9453], ["O", 0.3359, 0.8222, 0.6727], ["O", 0.0243, 0.1892, 0.9138], ["O", 0.1236, 0.4245, 0.8474], ["O", 0.9013, 0.8773, 0.7558], ["O", 0.9906, 0.9956, 0.6272], ["O", 0.1642, 0.3048, 0.6266], ["O", 0.8376, 0.177, 0.6824], ["O", 0.67, 0.4556, 0.9039], ["O", 0.3449, 0.814, 0.9085], ["O", 0.1378, 0.8257, 0.9635], ["O", 0.7013, 0.2244, 0.7396], ["Hf", 0.7309, 0.6608, 0.754], ["O", 0.6884, 0.3559, 0.6264], ["Hf", 0.3596, 0.0142, 0.657], ["Hf", 0.1525, 0.6668, 0.6545], ["N", 0.9607, 0.9802, 0.6852], ["O", 0.4471, 0.1896, 0.746], ["O", 0.2771, 0.2506, 0.8209], ["O", 0.1477, 0.004, 0.9127], ["O", 0.4928, 0.4811, 0.6275], ["Hf", 0.0915, 0.8593, 0.7641], ["Ga", 0.6787, 0.1546, 0.9443], ["Ga", 0.0114, 0.6214, 0.8748], ["O", 0.8695, 0.8911, 0.9053], ["O", 0.4973, 0.4294, 0.6822], ["O", 0.3384, 0.1637, 0.627], ["O", 0.9441, 0.6812, 0.7426], ["N", 0.1321, 0.5101, 0.9085], ["N", 0.8694, 0.4614, 0.8499], ["Hf", 0.5027, 0.4732, 0.885], ["O", 0.7671, 0.2321, 0.7952], ["N", 0.9978, 0.5054, 0.9617], ["Hf", 0.2623, 0.8039, 0.8096], ["O", 0.3264, 0.6543, 0.7984], ["Hf", 0.9742, 0.8437, 0.9366], ["Hf", 0.6694, 0.5115, 0.6547], ["Hf", 0.3962, 0.1577, 0.8348], ["O", 0.6631, 0.8226, 0.6263], ["O", 0.2467, 0.7991, 0.765], ["O", 0.0544, 0.7415, 0.6836], ["O", 0.8398, 0.1769, 0.9655]]}, "definitions": "The barrier for holes is the channel's valence edge less the insulator's, and that for electrons is the insulator's conduction edge less the channel's. By our own rule, the glass's valence edge passes over one filled level for every 20 anions, which in oxides usually puts it 0.2 to 0.7 eV under the highest, and with nitrogen can put it further. Its conduction edge passes over up to as many empty levels that are spread over fewer than ten atoms.", "run_times": ["r²SCAN and HSE06 on the channel's crystal (8 atoms): 8 s on 16 vCPUs (Intel Xeon).", "melt, quench and vibrations of the glass with PET-MAD, 6 runs (108 atoms): 1,229 to 2,431 s each on 4 vCPUs (AMD EPYC, Intel Xeon).", "r²SCAN relaxation of the glass in the DFT code, 6 runs (108 atoms): 190 to 1,023 s each on 16 vCPUs (AMD EPYC, Intel Xeon).", "levels of the glass in the DFT code, once with HSE06 and twice with dielectric-dependent PBE0, 6 runs (108 atoms): 527 to 1,532 s each on 16 vCPUs (AMD EPYC, Intel Xeon).", "melt and quench of the insulator on the channel with PET-MAD, 10 runs (287 atoms): 1,191 to 4,056 s each on 16 vCPUs (AMD EPYC).", "r²SCAN relaxation of the stack in the DFT code, 10 runs (383 atoms): 319 to 854 s each on 16 vCPUs (AMD EPYC, Intel Xeon)."]}